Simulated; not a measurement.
{"formula": "Mg3AuZn2", "space_group": "Cmmm", "property": "Bader charges", "method": {"name": "r²SCAN, with Bader's analysis of the density", "program": "our DFT code", "known_error": "In our tests on over 100 crystals, our DFT code's and VASP's mean charges of an element differed by 0.01 e in the median, and by about 0.3 e at most, in perchlorates, where our DFT code's match a calculation with all the electrons."}, "notes": ["A Bader charge is not an oxidation state: in a salt it's usually smaller, and in an alloy it also counts how the atoms share the space.", "Our own script averages the atoms' charges, and gives any maximum of the density on a bond between two like atoms of a non-metal or metalloid to those atoms.", "Electrons between the atoms, as in an electride, count as an atom's unless the density has a maximum there.", "The values leave out spin–orbit coupling."], "structure": {"cell": {"a": 4.551, "b": 13.676, "c": 3.348}, "sites": [["Mg", "2a", 0, 0, 0], ["Mg", "4i", 0, 0.3363, 0], ["Au", "2c", 0.5, 0, 0.5], ["Zn", "4j", 0, 0.1703, 0.5]], "relaxed_in": "r²SCAN", "starting_structure": "a calculated one from the Alexandria database"}, "values": {"mean_charges_e": {"Mg": 1.57, "Au": -2.14, "Zn": -1.29}, "mean_basin_volumes_Å3": {"Mg": 6.1, "Au": 33.0, "Zn": 26.5}}, "ground_state": {"method": "r²SCAN", "program": "our DFT code", "energy_above_hull_meV_per_atom": 75, "magnetic_order": "none"}, "run_times": {"this_property": ["Our DFT code, r²SCAN single point with Bader charges (6 atoms, 864 k-points): 23 s on 4 vCPUs (AMD EPYC)."]}}